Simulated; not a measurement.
{"formula": "SnGeS3", "space_group": "P2_1/c", "property": "the band gap in LAK, TASK, mTASK or HLE17, semilocal stand-ins for a hybrid", "method": {"name": "a meta-GGA made for gaps, starting from the crystal as relaxed in r²SCAN+rVV10", "program": "VASP 6.6.1", "settings": {"functional": "HLE17"}, "run_in": "HLE17", "in_general": "Each meta-GGA is self-consistent on the ground state's structure and magnetic order, without spin–orbit coupling. Against measured gaps, our mean signed errors for s–p semiconductors and for insulators over 4.5 eV were: TASK +0.1 and −0.5 eV, mTASK +0.4 and +0.5, LAK −0.2 and −2.4, HLE17 −0.3 and −1.7, and r²SCAN −0.6 and −2.5. All were low for oxides with empty d shells, and TASK averaged −0.7 in oxides and fluorides. VASP gives the levels, and our own scripts find the band edges. Any check in GPAW calls Libxc through a wrapper of our own for LAK and HLE17, and makes some of its PAW files afresh.", "caveats": ["HLE17's authors scaled its exchange and correlation empirically, partly to match semiconductors' measured band gaps, and this crystal may have been among those used."]}, "values": {"band_gap_in_HLE17_in_eV": 1.76, "excess_of_the_least_direct_gap_over_the_band_gap_in_HLE17_in_eV": 0.22}, "structure": {"cell": {"a": 7.312, "b": 10.14, "c": 6.849, "beta": 105.2}, "sites": [["Sn", "4e", 0.1234, 0.0802, 0.2743], ["Ge", "4e", 0.3177, 0.7093, 0.4966], ["S", "4e", 0.0529, 0.6769, 0.9196], ["S", "4e", 0.2225, 0.5054, 0.415], ["S", "4e", 0.4907, 0.2159, 0.6873]], "relaxed_in": "r²SCAN+rVV10", "starting_structure": "a measured one from the Crystallography Open Database"}, "notes_on_the_results": {"notes": ["Band gap in HLE17, by VASP, on the structure that r²SCAN+rVV10 gave: 1.76 eV, indirect, from the zone-boundary point k = (0.5, 0, 0) to Γ. The least direct gap is 1.98 eV, at a point near k = (0.27, 0, 0). Here k is in the reciprocal axes of the conventional cell.", "Band gap in r²SCAN+rVV10 itself, by our DFT code in the ground state: 1.64 eV, indirect, from the zone-boundary point k = (0.5, 0, 0) to Γ."]}, "run_times": {"this_calculation": ["VASP, HLE17 ground state and band-edge search (20 atoms, 20 k-points): 12 min on 16 vCPUs (AMD EPYC)."]}}